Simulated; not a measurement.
{"formula": "Ba5Eu8Zn4O21", "space_group": "I4/m", "property": "orbital make-up of the electronic states", "method": {"name": "r²SCAN, with Löwdin's projections of the states", "program": "our DFT code", "known_error": "In our tests on 61 crystals, our DFT code and VASP agreed within 0.05 eV on a centre and 1 point on a share nine times in ten, but another choice of orbitals often changes a share by 10 to 60% of itself, and typically moves a centre by 0.1 eV, or by 0.3 for an early metal's d and 0.7 for a metal's p."}, "notes": ["Our DFT code projects the states on free atoms' orbitals, made orthogonal by Löwdin's method, and our own script averages over energy, so counts and shares are approximate.", "A shell's centre is the mean energy of the middle 80% of its filled states, over all its element's atoms, and its marks are the means around their 10% and 90% points. Its count includes its share of the bonds, so a formally empty shell has one too.", "What a shell has below the lowest energy that is counted, as in the 2s bands of N, O and F, is left out, so its count can be short.", "In our tests against measurement (in arXiv:1505.05245 and arXiv:2007.11150), r²SCAN put the d states of Zn and Cd 1.6 to 3.2 eV too high.", "Energies are from the valence-band top, and states are counted down to −12 eV, or −17 for Ba 5p and Zn 3d. A shell may have gaps between its marks, so its centre is a mean and needn't be a level. Weight in a distant band can pull a mark far out, and the centre too.", "The shares of the highest filled and the lowest empty state are means over any states that are degenerate with them. Those within 0.3 eV can differ, since a flatter band nearby can outweigh that state.", "The rest of the states lies in shells that aren't named, such as most elements' outer s, or in no orbital, as between the atoms. Most metals' empty p shells aren't projected on, so their neighbours' counts and shares take in part of that weight.", "The empty d shell of Ba is projected on for the shares, and not for the counts.", "The d shells of Ba and Eu are wide enough to take in part of the neighbours' states, so their weight in the filled states can be too high.", "These states are calculated without spin–orbit coupling, which would split Ba 5p and Eu 4f.", "The remaining notes are on the crystal's structure and ground state.", "r²SCAN puts Eu's filled 4f levels too high, which narrows the gap of a compound of divalent Eu or closes it, and its volume can be 5% too small. It also binds trivalent Eu too weakly, by about 0.6 eV for each Eu atom beyond its usual error, in our test against measurement.", "Beside the open 4f shell of trivalent Ce, Eu or Yb, the gap in r²SCAN usually opens at the 4f levels, and was 4 to 8 times too narrow in our tests on five oxides.", "r²SCAN can choose the wrong magnetic order, or give one to a crystal that really has none."], "caution": "The crystal's structure or ground state is in some doubt; see the notes after the results.", "structure": {"cell": {"a": 13.973, "c": 5.773}, "sites": [["Ba", "2a", 0, 0, 0], ["Ba", "8h", 0.1381, 0.4683, 0], ["Eu", "8h", 0.1657, 0.7504, 0], ["Eu", "8h", 0.3572, 0.5886, 0], ["Zn", "8h", 0.0424, 0.2533, 0], ["O", "2b", 0, 0, 0.5], ["O", "8h", 0.0319, 0.6258, 0], ["O", "16i", 0.0455, 0.8207, 0.2463], ["O", "16i", 0.1463, 0.2605, 0.2444]], "relaxed_in": "r²SCAN", "starting_structure": "a measured one from the Crystallography Open Database"}, "values": {"filled_shells": {"Ba 5p": {"electrons_per_atom": 5.9, "centre_eV": -11.54, "lower_mark_eV": -11.8, "upper_mark_eV": -10.9}, "Eu 5d": {"electrons_per_atom": 1.3, "centre_eV": -2.93, "lower_mark_eV": -5.3, "upper_mark_eV": -1.5}, "Eu 4f": {"electrons_per_atom": 6.2, "centre_eV": -1.08, "lower_mark_eV": -2.0, "upper_mark_eV": -0.4}, "Zn 3d": {"electrons_per_atom": 9.9, "centre_eV": -5.26, "lower_mark_eV": -5.5, "upper_mark_eV": -3.1}, "O 2p": {"electrons_per_atom": 5.0, "centre_eV": -2.16, "lower_mark_eV": -4.2, "upper_mark_eV": -0.9}}, "shares_within_0.3_eV_of_the_valence_band_top_percent": {"Eu 4f": 56, "O 2p": 38, "Zn 3d": 2, "Eu 5d": 1, "the rest": 2}, "shares_within_0.3_eV_of_the_conduction_band_bottom_percent": {"Eu 4f": 84, "O 2p": 12, "Eu 5d": 1, "the rest": 2}, "shares_of_the_highest_filled_state_percent": {"Eu 4f": 52, "O 2p": 45, "the rest": 2}, "shares_of_the_lowest_empty_state_percent": {"Eu 4f": 91, "O 2p": 5, "Eu 5d": 1, "Ba 5d": 1, "the rest": 1}, "other_spins_edge_below_the_valence_band_top_eV": 0.54, "other_spins_edge_above_the_conduction_band_bottom_eV": 3.29, "top_and_bottom_have_opposite_spins": false}, "ground_state": {"method": "r²SCAN", "program": "our DFT code", "energy_above_hull_meV_per_atom": 0, "magnetic_order": "ferromagnetic"}, "notes_on_the_results": {"notes": ["The highest energy at which Ba 5p holds most of the states is −11.28 eV, and the next band begins 5.65 eV above that.", "The remaining notes are on the crystal's structure and ground state.", "Its Eu has a moment of about 6 μB, which marks it as trivalent, or nearly so. The real trivalent ion has no moment in its ground state, since its orbital moment, which is left out here, cancels its spin. r²SCAN also puts its one empty majority-spin 4f level at or just above the Fermi level, which closes any real gap or makes it far too narrow."]}, "run_times": {"this_property": ["Our DFT code, r²SCAN single point with density of states, 2 runs (38 atoms, 6×6×6 k-mesh, 11×11×11 k-mesh for the density of states, spin-polarised): 11 to 14 min each on 16 vCPUs.", "Of these, the runs added for the analysis of the shells (methods run: r²SCAN) used 3.7 vCPU-hours.", "Of these, the runs added for the analysis of the band edges (methods run: r²SCAN) used 3.0 vCPU-hours.", "A calculation may also rest on runs that weren't added for it."]}}